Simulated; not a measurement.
{"formula": "Cu2ZnSiSe4", "space_group": "Pmn2_1", "property": "point defect", "of": {"defect": "interstitial H"}, "method": {"name": "HSE06 supercell at one k-point, with the atoms relaxed from where r²SCAN left them after a search in PBEsol, and corrected for its size, with r²SCAN's changes of energy in a larger supercell of 160 atoms", "program": "VASP 6.6.1, with our DFT code for the band gap and the permittivities, and pydefect 0.10.1 for the correction", "known_error": "Hydrogen's levels were 0.09 eV from measured ones on average in eight semiconductors; those tests had no larger supercell and no relaxation in the hybrid."}, "notes": ["Charges from +1 to −1 were calculated, in a supercell of 64 atoms whose images lie 12.1 Å apart. There, at one mean-value k-point, away from Γ, VASP relaxed 35 defect structures with PBEsol, and then, with r²SCAN, the best at each charge that the defect held. A relaxation stops, often at its first step in the second functional, once it is predicted to gain under 4 meV more in the first or 8 meV in the second, and that gain is counted. One that runs out of steps may have up to 50 meV left. The size correction (after Kumagai and Oba) uses a static permittivity of 9.5 to 10.4 by axis.", "Only its likeliest places were calculated, so a lower one may have been missed. Only the nearest neighbours are listed, so longer bonds may be left out.", "The remaining notes are on the crystal's structure and ground state.", "r²SCAN puts Cu's and Ag's filled d levels too high, so such a compound's gap is typically 0.6 to 1.1 eV too narrow, and can close."], "caution": "Some of these results are doubtful; see the notes after them.", "structure": {"cell": {"a": 7.738, "b": 6.772, "c": 6.452}, "sites": [["Cu", "4b", 0.2478, 0.1732, 0], ["Zn", "2a", 0, 0.3484, 0.4898], ["Si", "2a", 0, 0.6687, 0.9899], ["Se", "2a", 0, 0.3493, 0.8726], ["Se", "2a", 0, 0.6813, 0.3471], ["Se", "4b", 0.2399, 0.8369, 0.8703]], "relaxed_in": "r²SCAN", "starting_structure": "a calculated one from the Materials Project"}, "values": {"host_band_gap_eV": 1.75, "stable_charges": [1, -1], "transition_levels": [{"charges": "+1/-1", "above_valence_band_eV": 0.73, "below_conduction_band_eV": 1.02}]}, "ground_state": {"method": "r²SCAN", "program": "our DFT code", "energy_above_hull_meV_per_atom": 4, "magnetic_order": "none"}, "notes_on_the_results": {"notes": ["VASP then relaxed the perfect cell and two of the defect's structures in HSE06, on the same lattice. The perfect cell's atoms moved by up to 0.02 Å, which gained 0.09 eV, and the defect's structures were given the same moves beforehand. The valence-band top is the perfect cell's highest level, moved by r²SCAN's step from its k-point to the true top. The gap of 1.75 eV is HSE06's by our DFT code on r²SCAN's structure, plus the 0.07 eV by which relaxing widened it at the cell's k-point.", "With r²SCAN, VASP also relaxed the states that are stable or nearly so in a larger supercell, of 160 atoms whose images lie 15.5 Å apart, and corrected them likewise. That changed their energies by 0.00 eV at +1 and −0.01 eV at −1. HSE06 wasn't run in that cell, and its energies at those charges are given the same changes.", "As the Fermi level rises through the gap, the defect's charge goes from +1 to −1. (+1/−1) lies 0.73 eV above the valence-band top and 1.02 eV below the conduction-band bottom. It takes more than one electron at once (negative U), and there the charge 0 lies 0.65 eV higher by a hydrogen-like estimate.", "Counting from the valence-band top, the study from r²SCAN's energies, in HSE06's gap of 1.68 eV on r²SCAN's structure, has (+1/−1) at 0.67 eV.", "At a charge of +1, it has 1 Se at 1.51 Å. At a charge of −1, it has 1 Si at 1.49 Å.", "The defect's own relaxation in HSE06 gained 0.03 eV at +1 and 0.01 eV at −1.", "From H₂ gas at 1000 K and 1 bar, whatever else that would form, H⁺ costs 1.30 eV with the Fermi level at the valence-band top.", "Another form of this crystal is 4 meV per atom lower, so this one may be unstable to a distortion that this supercell can't hold."]}, "run_times": {"this_property": ["Our DFT code, r²SCAN single point (16 atoms, 36 k-points): 20 s on 4 vCPUs (AMD EPYC).", "Our DFT code, HSE06 single point with band energies (16 atoms, 54 k-points, bands at 3 k-points): 4.3 min on 16 vCPUs (AMD EPYC).", "Our DFT code, r²SCAN single point with band energies (16 atoms, 54 k-points, bands at 4 k-points): 31 s on 4 vCPUs (Intel Xeon).", "Our DFT code, r²SCAN DFPT Γ-point phonons, permittivity and Born charges with their ground state (16 atoms, 72 k-points, further k-points of its own for the field's response): 24 min on 4 vCPUs (Intel Xeon Platinum 8259CL).", "pydefect, finite-size charge corrections, 37 runs: 2 to 3 s each on 4 vCPUs, summing to 79 s.", "Its runs, timed or not, include those on the perfect crystal, and the semilocal search for the defect's structures."]}}